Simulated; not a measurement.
{"formula": "CuAl", "space_group": "P4/mmm", "property": "electric field gradients and quadrupole couplings", "method": {"name": "r²SCAN", "program": "dft", "known_error": "In our tests on 74 crystals, 83 quadrupole couplings of various elements lay typically 10% from the measured ones, and within 25% four times in five, though small ones can be far off."}, "notes": ["The gradients are for atoms at rest. Vzz is the tensor's principal value of largest size. A coupling is the size of eQVzz/h, for the isotope's tabulated quadrupole moment Q (Stone, IAEA, INDC(NDS)-0833, 2021)."], "caution": "Some of these results are doubtful; see the notes after them.", "structure": {"cell": {"a": 2.875, "c": 3.136}, "sites": [["Cu", "1a", 0, 0, 0], ["Al", "1d", 0.5, 0.5, 0.5]], "relaxed_in": "r²SCAN", "starting_structure": "a calculated one from the Alexandria database"}, "values": {"sites": {"Cu": {"Vzz_1e21_V_per_m2": 1.46, "asymmetry": 0.0, "Vzz_axis": "along c", "isotope": "63Cu", "quadrupole_coupling_size_MHz": 7.74, "highest_NQR_line_MHz": 3.87}, "Al": {"Vzz_1e21_V_per_m2": 0.37, "asymmetry": 0.0, "isotope": "27Al", "quadrupole_coupling_size_MHz": 1.3, "highest_NQR_line_MHz": 0.39}}}, "ground_state": {"method": "r²SCAN", "program": "dft", "energy_above_hull_meV_per_atom": 69, "magnetic_order": "none"}, "notes_on_the_results": {"notes": ["By Löwdin's projections, Cu's d orbitals hold 9.71 electrons, and dxy + dx²−y² − (dxz + dyz)/2 − dz² is +0.01, with z along the axis of Vzz. These counts move charge from anions to cations, so they compare only between sites with like neighbours, and to about 0.03 electron. A positive imbalance makes Vzz more positive, but uneven p orbitals, which aren't counted, often outweigh it.", "At Al, a coarser mesh of k-points may change the gradient by up to a quarter, or by 0.04 × 10²¹ V/m² where it is small.", "The remaining notes are on the crystal's structure and ground state.", "The crystal's relaxation moved far from the starting structure.", "The crystal lies 69 meV per atom above another structure of this formula, a measured one (COD 9017528) in space group C2/m."]}, "run_times": {"this_property": ["r²SCAN single point with electric field gradients, 2 runs (2 atoms): 10 s (14,112 k-points) and 21 s (37,632 k-points) on 4 vCPUs (AMD EPYC).", "r²SCAN single point (2 atoms, 7,680 k-points): 8 s on 4 vCPUs (AMD EPYC).", "Together these used 2.6 vCPU-minutes."]}}